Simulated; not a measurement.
{"formula": "PuVO5", "space_group": "C2/c", "property": "magnetic ground state among collinear orders", "method": {"name": "r²SCAN+U (U = 1 eV on Pu and 1 eV on V)", "program": "dft", "known_error": "Our tests don't give its error for the magnetic order of a compound of Np or Pu, and it can choose the wrong order, or give one to a crystal that really has none."}, "notes": ["The moments are spins alone, and a site's is that within a sphere whose radius is about 0.4 of its atom's shortest bond.", "A label such as O1 counts that element's sites, in the structure's order.", "The values with spin–orbit coupling rest on a further run, with no atom moved and the spins started along c. All the others leave it out. A small change in an actinide's spin doesn't show that the coupling matters little.", "The moments on plutonium are the spins alone, without the orbital moment, which opposes the spin and is usually as large or larger. The real moments on plutonium, and their order, may be quite different, or they may vanish."], "caution": "Some of these results are doubtful; see the notes after them.", "values": {"magnetic_order": "ferromagnetic", "kind_of_order_is_decided_in_this_method": true, "net_moment_μB_per_formula_unit": 3.0, "magnetisation_T": 0.31, "site_moments_μB": {"Pu": 2.71, "O1": -0.11}, "with_spin_orbit": {"sizes_of_spin_moments_μB": {"Pu": 2.53}, "net_spin_moment_μB_per_formula_unit": 2.85}, "without_it_on_the_same_k_points": {"sizes_of_spin_moments_μB": {"Pu": 2.71}, "net_spin_moment_μB_per_formula_unit": 3.0}, "list_of_orders": [{"order": "parallel spins", "energy_meV_per_magnetic_atom": 0}, {"order": "spins opposed in none of the Pu–Pu pairs at 3.94 Å, 1/4 at 5.67 Å and 1/4 at 5.71 Å", "energy_meV_per_magnetic_atom": 0.7}, {"order": "spins opposed in none of the Pu–Pu pairs at 3.94 Å, half at 5.67 Å and half at 5.71 Å", "energy_meV_per_magnetic_atom": 1.4}, {"order": "spins opposed in none of the Pu–Pu pairs at 3.94 Å, all at 5.67 Å and all at 5.71 Å", "energy_meV_per_magnetic_atom": 1.9}, {"order": "spins opposed in all of the Pu–Pu pairs at 3.94 Å, all at 5.67 Å and none at 5.71 Å", "energy_meV_per_magnetic_atom": 9.4}]}, "structure": {"cell": {"a": 8.202, "b": 7.935, "c": 7.889, "beta": 119.58}, "sites": [["Pu", "4a", 0, 0, 0], ["V", "4e", 0, 0.3889, 0.25], ["O", "4e", 0, 0.9273, 0.25], ["O", "8f", -0.0148, 0.2632, 0.067], ["O", "8f", 0.1971, 0.5108, 0.3402]], "relaxed_in": "r²SCAN+U (U = 1 eV on Pu and 1 eV on V)", "starting_structure": "a calculated one from the Alexandria database"}, "ground_state": {"method": "r²SCAN+U", "program": "dft", "energy_above_hull_meV_per_atom": 74}, "notes_on_the_results": {"notes": ["By their coarse meshes of k-points, the list's energies can be several meV off.", "The pairs that O bridges at over 140° are Pu–O–Pu at 3.94 Å (147°).", "This is the lowest state found from 15 collinear starts. The list's distances and energies, per Pu, are from rougher runs with fewer k-points, on the structure relaxed from parallel spins. With the full k-points, and relaxed only where that promised a gain, the best other state of short period (spins opposed in none of the pairs at 3.94 Å, half at 5.67 Å and half at 5.71 Å) lies 1.5 meV per Pu higher. An order that turns over less often, as with two layers up and two down, or unevenly, as with one spin in four, lies closer to parallel spins, at +0.7 meV per Pu with the full k-points, but isn't counted as the best other state. The list leaves out further states, from +7.4 up.", "The electrons with a U may settle in several states, and this is the lowest that a search found in this cell."]}}